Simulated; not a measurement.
{"about": "The threshold displacement energy is the least kinetic energy that one atom of a crystal has to be given for a defect to be left behind. It decides which ions and electrons damage the crystal in plasma etching, ion implantation and electron microscopy, and it depends strongly on the direction of the kick.", "case": "W, bonded to 6 S, in WS2 (2H structure), kicked in one direction (about 3° off the line of one of its bonds, towards that neighbour, 3° from pointing at a bonded neighbour)", "series": ["Displacing W, bonded to 6 S, in WS2 (2H structure), as the kick's direction (indexed in hexagonal axes) changes", "Displacing an atom A, bonded to 6 X, in crystals AX2 of the 2H structure, with the kick's direction fixed (about 3° off the line of one of its bonds, towards that neighbour, 3° from pointing at a bonded neighbour), as the crystal changes"], "method": "Born–Oppenheimer molecular dynamics in r²SCAN, in VASP (plane waves to 300 eV, the PAW files W_sv, S, the Γ point alone, no spin, and Gaussian smearing of 0.1 eV), in a cell of 150 atoms at the lattice constants of r²SCAN+rVV10. One atom of the relaxed crystal is given the kick, and our own velocity Verlet integrator moves the atoms on VASP's forces. Friction on the half of the atoms that lie farthest from the kick stands in for the rest of the crystal. A trajectory ends once every atom is back on a site of its own element, though not necessarily its first one, or once the damage has stopped changing. What is left is then relaxed, and counts as damage if an atom is still out of place and the cell lies over 0.5 eV above the perfect one. The kick is raised in strides of 20%, or more while no atom gets far, and the first stride that leaves damage is halved. Where an atom first went over 1.8 bonds and came back, at under two thirds of the threshold, the kicks 9.5% on either side are tried too. This is the bulk crystal, in which the next layer stops an atom that would leave a monolayer.", "limits": "The nuclei are classical and start at rest, with no thermal or zero-point motion, which would blur the threshold. The electrons stay in their lowest state without spin, so excited states and doping play no part. The cell as a whole is neutral, though a vacancy and an interstitial in it can take opposite charges. Damage counts as lasting if it's still there at the end, however small the barrier to its healing, so much of it may not survive at room temperature. A stronger kick doesn't always leave more damage, and a narrow window of damage can be missed between the kicks that were tried, or below them.", "tests_of_the_method": "The cell's size, the friction and the rules for ending a trajectory were tested without DFT, on 180 thresholds in eight classical models of Si, diamond, SiC, GaN, CdTe, quartz and MgO, against longer runs in cells of about 4,000 atoms with no friction, and with the damage relaxed in both. Of the thresholds for any damage, 60% were the same and 86% within 20%, but 8% differed by over a factor of 1.5, and those for a vacancy and an interstitial did about as well. In the same models a search in steps of 9.5% found a lower window of damage in a tenth of the cases, a median 30% lower. The PAW files' errors at short range are from two free atoms' energy in r²SCAN, in VASP at 400 eV, less that with all electrons, in PySCF. Of 24 relaxed vacancy–interstitial pairs that were drawn at random (in Al2O3, AlN, GaAs, Ge, MgO, Si3N4, SiC, SiGe, SiO2), and run for 0.5 ps at about 250 K, 24 lasted. ", "lab_check": "In crystals of this sort these thresholds haven't been checked against measurements. In oxides, the same method's least thresholds for O came out 60% and 72% under two measured ones.", "crystal_in_r²SCAN": {"name": "WS2 (2H structure)", "axes_in_which_directions_are_indexed_Å": {"a": [3.173, 0.0, 0.0], "b": [-1.587, 2.748, 0.0], "c": [0.0, 0.0, 12.453]}, "volume_per_atom_Å³": 18.1, "masses_Da": {"W": 183.84, "S": 32.06}, "shortest_distance_between_the_supercell's_images_Å": 15.0, "the_struck_atom's_bonds_Å": {"S": [2.41, 2.41, 2.41, 2.41, 2.41, 2.41]}, "note": "The cell, and so its axes and volume, are r²SCAN+rVV10's.", "the_struck_atom's_Bader_charge": 1.36, "mean_Bader_charges": {"W": 1.37, "S": -0.68}}, "direction": {"name": "about 3° off the line of one of its bonds, towards that neighbour, 3° from pointing at a bonded neighbour", "unit_vector": [-0.687, -0.337, -0.644], "atoms_near_its_line": [{"element": "S", "ahead_Å": 0.22, "aside_Å": 2.4}, {"element": "S", "ahead_Å": 0.39, "aside_Å": 2.37}, {"element": "S", "ahead_Å": 0.39, "aside_Å": 2.38}, {"element": "W", "ahead_Å": 2.18, "aside_Å": 2.31}, {"element": "S", "ahead_Å": 2.4, "aside_Å": 0.13}, {"element": "S", "ahead_Å": 4.58, "aside_Å": 2.22}]}, "threshold_displacement_energy_in_r²SCAN": {"for_any_lasting_damage": {"eV": 26.0, "between_eV": [24.8, 27.1]}, "for_a_vacancy_and_an_interstitial": {"eV": 26.0, "between_eV": [24.8, 27.1]}, "about": "Each is the middle of the two kicks that it lies between. The second needs an empty site: one that is left over when as many sites as possible are each given an atom of their own, within 0.8 of their shortest bond, or 0.65 for an atom of another element that has a nearer site. The second is usually sought up to three times the first, or 153 eV. The first also counts switched bonds and swapped atoms, if they cost over 0.5 eV. Either counts damage among any of the crystal's elements, and not only the struck one."}, "kicks_tried_in_r²SCAN": [{"kick_eV": 6.91, "outcome": "no damage: the crystal healed", "farthest_move_of_the_struck_atom_Å": 0.83, "most_kinetic_energy_of_another_atom_eV": 1.8, "fs": 50, "steps": 14, "drift_in_energy_as_percent_of_the_kick": 0.5}, {"kick_eV": 11.9, "outcome": "no damage: the crystal healed", "farthest_move_of_the_struck_atom_Å": 1.41, "most_kinetic_energy_of_another_atom_eV": 3.4, "fs": 202, "steps": 50, "drift_in_energy_as_percent_of_the_kick": 1.2}, {"kick_eV": 17.2, "outcome": "no damage: the crystal healed", "farthest_move_of_the_struck_atom_Å": 2.53, "most_kinetic_energy_of_another_atom_eV": 5.3, "fs": 448, "steps": 127, "drift_in_energy_as_percent_of_the_kick": -1.2}, {"kick_eV": 20.6, "outcome": "no damage: the crystal healed", "farthest_move_of_the_struck_atom_Å": 3.14, "most_kinetic_energy_of_another_atom_eV": 6.6, "fs": 495, "steps": 128, "drift_in_energy_as_percent_of_the_kick": 0.4}, {"kick_eV": 24.8, "outcome": "no damage: the crystal healed", "farthest_move_of_the_struck_atom_Å": 4.22, "most_kinetic_energy_of_another_atom_eV": 8.3, "fs": 1068, "steps": 235, "drift_in_energy_as_percent_of_the_kick": -2.2}, {"kick_eV": 27.1, "outcome": "damage (empty sites: 1 S; atoms between sites or sharing one: 1 S and 1 W; atoms that are shifted, but keep their neighbours: 1 S)", "farthest_move_of_the_struck_atom_Å": 4.46, "most_kinetic_energy_of_another_atom_eV": 9.2, "stored_energy_eV": 14.67, "fs": 1032, "steps": 227, "drift_in_energy_as_percent_of_the_kick": -2.5}, {"kick_eV": 29.7, "outcome": "damage (empty sites: 1 S and 1 W; atoms between sites or sharing one: 3 S and 1 W)", "farthest_move_of_the_struck_atom_Å": 4.84, "most_kinetic_energy_of_another_atom_eV": 10.3, "stored_energy_eV": 14.84, "fs": 1534, "steps": 331, "drift_in_energy_as_percent_of_the_kick": -1.5}], "course_of_the_weakest_damaging_kick_in_r²SCAN": {"kick_eV": 27.1, "columns": ["fs", "the struck atom's distance from its site, Å", "its kinetic energy, eV", "the cell's potential energy, eV"], "rows": [[9.47, 0.49, 23.15, 3.64], [14.15, 0.71, 18.28, 6.71], [18.99, 0.91, 13.33, 7.52], [28.65, 1.23, 9.26, 8.45], [42.26, 1.65, 9.07, 12.24], [63.83, 2.31, 8.8, 16.19], [93.78, 3.17, 6.03, 17.44], [142.21, 3.83, 1.34, 19.91], [213.3, 4.42, 0.83, 20.92], [316.9, 4.38, 0.54, 20.39], [474.34, 3.81, 0.25, 19.01], [707.9, 3.13, 0.02, 18.4]], "highest_potential_energy": {"eV": 21.53, "as_percent_of_the_kick": 79, "fs": 176.8, "the_struck_atom's_distance_from_its_site_Å": 4.14}, "most_kinetic_energy_of_another_atom": {"element": "S", "eV": 9.22, "fs": 25.6}, "closest_approaches_Å": {"S–S": 1.81, "S–W": 1.71, "W–W": 2.41}, "error_of_the_PAW_files_for_two_free_atoms_that_close_as_percent_of_the_kick": {"S–S": -0.4, "S–W": -0.3}}, "what_it_leaves_in_r²SCAN": {"kick_eV": 27.1, "the_struck_atom_ends": "between sites, 3.5 Å from its start", "empty_sites": [{"element": "S", "from_the_struck_atom's_site_Å": 2.41}], "atoms_out_of_place": 3, "those_atoms": [{"atom": "another S (number 64)", "moved_Å": 5.77, "nearest_site": "S", "from_that_site_Å": 1.36, "from_the_nearest_empty_site_or_its_periodic_image_Å": 7.17, "neighbours_Å": [["S", 1.86]]}, {"atom": "the struck W (number 0)", "moved_Å": 3.45, "nearest_site": "S", "from_that_site_Å": 1.18, "from_the_nearest_empty_site_or_its_periodic_image_Å": 3.97, "neighbours_Å": [["S", 2.33], ["S", 2.41], ["S", 2.51], ["S", 2.56], ["W", 2.58], ["W", 3.04], ["S", 3.15], ["S", 3.24]]}, {"atom": "another S (number 63)", "moved_Å": 2.26, "nearest_site": "W", "from_that_site_Å": 1.21, "from_the_nearest_empty_site_or_its_periodic_image_Å": 2.26, "neighbours_Å": [["W", 2.33], ["W", 2.35], ["W", 2.38]], "note": "It keeps the neighbours that it started with."}], "atoms_that_took_a_like_atom's_site": 0, "stored_energy_eV": 14.67, "stored_as_percent_of_the_kick": 54}, "energies_by_method": {"about": "Single points in VASP, without spin, on the r²SCAN structures from the kick of 27.1 eV, each less the perfect cell's energy in the same method. They show how far the methods agree on the energies behind the threshold, and aren't thresholds themselves.", "potential_energy_of_its_highest_frame": {"r²SCAN": {"eV": 21.53}, "PBEsol": {"eV": 20.46, "percent_over_r²SCAN": -5.0}, "RPBE": {"eV": 20.91, "percent_over_r²SCAN": -2.9}, "HSE06": {"eV": 22.49, "percent_over_r²SCAN": 4.5}, "with_other_settings": {"r²SCAN on four k-points": {"eV": 21.54, "percent_over_r²SCAN": 0.0}}, "the_methods_agree_on_its_sign": true}, "energy_stored_in_the_relaxed_damage": {"r²SCAN": {"eV": 14.67}, "PBEsol": {"eV": 14.09, "percent_over_r²SCAN": -4.0}, "RPBE": {"eV": 14.4, "percent_over_r²SCAN": -1.9}, "HSE06": {"eV": 15.25, "percent_over_r²SCAN": 3.9}, "with_other_settings": {"r²SCAN on four k-points": {"eV": 14.66, "percent_over_r²SCAN": 0.0}}, "the_methods_agree_on_its_sign": true}, "spin": "In r²SCAN, a start from parallel moments on the atoms around the damage finds no lower state with spin."}, "projectiles_from_r²SCAN's_threshold_for_any_damage": {"about": "The least energy with which each could hand a free atom of this element 26.0 eV, in one head-on collision. These aren't a real ion's thresholds: it loses energy on its way in and pushes on several atoms at once, but in a compound can hand on more by way of another element's atom.", "ions_eV": {"H": 1200.0, "He": 312.0, "B": 124.0, "F": 76.6, "Ar": 44.3, "As": 31.6, "Xe": 26.7}, "electron_keV": 1070.0}, "structures": {"about": "Lengths are in Å, positions are Cartesian, and atoms are counted from 0.", "primitive_cell": {"symbols": ["W", "W", "S", "S", "S", "S"], "cell": [[3.1731, 0.0, 0.0], [-1.5865, 2.748, 0.0], [0.0, 0.0, 12.4532]], "positions": [[0.0, 1.832, 3.1133], [1.5865, 0.916, 9.3399], [0.0, 1.832, 7.7764], [1.5865, 0.916, 4.6768], [1.5865, 0.916, 1.5498], [0.0, 1.832, 10.9034]]}, "struck_atom_of_the_primitive_cell": 0, "supercell_in_primitive_vectors": [[3, 2, -1], [2, 3, 1], [5, 0, 0]], "struck_atom_of_the_supercell": {"number": 0, "starts_at": [0.0, 1.832, 3.114]}, "supercell_after_the_kick_of_27.1_eV": {"symbols": ["W", "W", "S", "S", "S", "S", "W", "W", "S", "S", "S", "S", "W", "W", "S", "S", "S", "S", "W", "W", "S", "S", "S", "S", "W", "W", "S", "S", "S", "S", "W", "W", "S", "S", "S", "S", "W", "W", "S", "S", "S", "S", "W", "W", "S", "S", "S", "S", "W", "W", "S", "S", "S", "S", "W", "W", "S", "S", "S", "S", "W", "W", "S", "S", "S", "S", "W", "W", "S", "S", "S", "S", "W", "W", "S", "S", "S", "S", "W", "W", "S", "S", "S", "S", "W", "W", "S", "S", "S", "S", "W", "W", "S", "S", "S", "S", "W", "W", "S", "S", "S", "S", "W", "W", "S", "S", "S", "S", "W", "W", "S", "S", "S", "S", "W", "W", "S", "S", "S", "S", "W", "W", "S", "S", "S", "S", "W", "W", "S", "S", "S", "S", "W", "W", "S", "S", "S", "S", "W", "W", "S", "S", "S", "S", "W", "W", "S", "S", "S", "S"], "cell": [[6.3462, 5.4959, -12.4532], [1.5865, 8.2439, 12.4532], [15.8654, 0.0, 0.0]], "positions": [[-1.85, 0.04, 0.82], [1.59, 0.91, 9.33], [0.01, 1.82, 7.75], [1.65, 0.9, 4.67], [1.77, 0.91, 1.52], [-0.01, 1.84, 10.88], [3.23, 1.78, 3.11], [4.76, 0.92, 9.34], [3.17, 1.83, 7.78], [4.78, 0.94, 4.73], [4.87, 0.89, 1.61], [3.17, 1.83, 10.9], [1.54, 4.65, 3.09], [3.17, 3.66, 9.34], [1.6, 4.59, 7.78], [3.12, 3.66, 4.63], [3.16, 3.66, 1.58], [1.57, 4.56, 10.9], [6.39, 1.86, 3.2], [7.93, 0.91, 9.33], [6.33, 1.81, 7.77], [7.95, 1.02, 4.83], [7.95, 0.86, 1.69], [6.35, 1.85, 10.88], [4.76, 4.6, 3.13], [6.34, 3.66, 9.3], [4.73, 4.58, 7.76], [6.35, 3.72, 4.71], [6.35, 3.66, 1.59], [4.78, 4.58, 10.88], [3.2, 7.36, 3.19], [4.76, 6.41, 9.33], [3.16, 7.34, 7.8], [4.79, 6.41, 4.7], [4.75, 6.45, 1.58], [3.19, 7.31, 10.92], [9.53, 1.84, 3.2], [11.11, 0.91, 9.3], [9.51, 1.78, 7.72], [11.19, 1.01, 4.78], [11.06, 0.82, 1.58], [9.53, 1.87, 10.84], [7.94, 4.6, 3.13], [9.51, 3.65, 9.21], [7.89, 4.56, 7.68], [9.56, 3.71, 4.69], [9.52, 3.63, 1.58], [7.96, 4.6, 10.8], [6.35, 7.36, 3.13], [7.91, 6.41, 9.21], [6.29, 7.34, 7.72], [7.95, 6.44, 4.67], [7.93, 6.43, 1.56], [6.38, 7.31, 10.84], [4.79, 10.1, 3.23], [6.34, 9.16, 9.3], [4.73, 10.08, 7.79], [6.4, 9.18, 4.72], [6.31, 9.22, 1.59], [4.79, 10.07, 10.91], [12.68, 1.65, 3.02], [14.28, 0.91, 9.31], [12.71, 1.78, 7.71], [14.96, 1.28, 2.55], [9.43, -1.9, 0.2], [12.69, 1.86, 10.84], [11.13, 4.55, 3.09], [12.71, 3.64, 9.21], [11.11, 4.55, 7.63], [12.81, 3.56, 4.57], [12.74, 3.6, 1.51], [11.1, 4.53, 10.69], [9.52, 7.36, 3.1], [11.1, 6.41, 9.18], [9.5, 7.34, 7.63], [11.11, 6.39, 4.65], [11.11, 6.41, 1.54], [9.48, 7.35, 10.7], [7.88, 10.16, 3.12], [9.51, 9.18, 9.21], [7.9, 10.11, 7.71], [9.48, 9.2, 4.66], [9.48, 9.23, 1.56], [7.96, 10.06, 10.84], [6.17, 12.9, 3.24], [7.93, 11.91, 9.31], [6.33, 12.82, 7.77], [7.93, 12.06, 4.69], [7.86, 12.16, 1.55], [6.36, 12.83, 10.89], [14.31, 4.61, 3.04], [15.87, 3.66, 9.31], [14.32, 4.57, 7.69], [15.88, 3.65, 4.55], [15.91, 3.85, 1.45], [14.24, 4.58, 10.82], [12.69, 7.34, 3.12], [14.28, 6.4, 9.25], [12.72, 7.34, 7.66], [14.25, 6.38, 4.67], [14.29, 6.49, 1.55], [12.69, 7.33, 10.74], [11.1, 10.09, 3.13], [12.7, 9.16, 9.25], [11.12, 10.11, 7.7], [12.64, 9.14, 4.71], [12.73, 9.2, 1.6], [11.09, 10.04, 10.82], [9.59, 12.89, 3.13], [11.1, 11.91, 9.31], [9.52, 12.84, 7.76], [11.09, 11.89, 4.7], [11.16, 11.92, 1.59], [9.52, 12.81, 10.88], [15.86, 7.36, 3.18], [17.46, 6.4, 9.37], [15.91, 7.34, 7.78], [17.46, 6.42, 4.71], [17.47, 6.53, 1.59], [15.82, 7.33, 10.9], [14.28, 10.09, 3.24], [15.87, 9.17, 9.34], [14.31, 10.1, 7.77], [15.8, 9.1, 4.84], [15.91, 9.23, 1.7], [14.25, 10.03, 10.91], [12.71, 12.82, 3.2], [14.28, 11.91, 9.36], [12.71, 12.83, 7.78], [14.2, 11.88, 4.85], [14.34, 11.93, 1.7], [12.67, 12.82, 10.9], [17.45, 10.01, 3.39], [19.04, 9.15, 9.38], [17.47, 10.08, 7.81], [19.12, 9.13, 4.83], [19.02, 9.24, 1.71], [17.44, 10.06, 10.95], [15.79, 12.87, 3.38], [17.45, 11.91, 9.38], [15.87, 12.8, 7.8], [17.43, 11.92, 4.92], [17.41, 11.9, 2.06], [15.86, 12.84, 10.92], [19.06, 12.88, 3.35], [20.62, 11.91, 9.35], [19.03, 12.8, 7.79], [20.63, 11.92, 4.88], [20.53, 12.0, 1.62], [19.05, 12.85, 10.91]]}}, "run_times": ["r²SCAN+rVV10 relaxation of the crystal's own cell in VASP (6 atoms): 355 s on 16 vCPUs (AMD EPYC).", "r²SCAN relaxation in VASP (150 atoms): 372 s on 32 vCPUs (AMD EPYC).", "a leg of a r²SCAN trajectory in VASP, 12 runs (150 atoms): 616 to 7,343 s each on 32 vCPUs (AMD EPYC, Intel Xeon).", "r²SCAN relaxation after a trajectory, in VASP, 2 runs (150 atoms): 598 to 751 s each on 32 vCPUs (AMD EPYC).", "single points in VASP (r²SCAN, PBEsol, RPBE), 3 runs (150 atoms): 220 to 926 s each on 32 vCPUs (AMD EPYC).", "single point in VASP (r²SCAN), 4 runs (150 atoms): 301 to 930 s each on 32 vCPUs (AMD EPYC, Intel Xeon).", "single points in VASP (r²SCAN, HSE06), 3 runs (150 atoms): 2,281 to 3,418 s each on 32 vCPUs (AMD EPYC, Intel Xeon).", "r²SCAN single point in VASP, with Bader's charges by critic2 (150 atoms): 208 s on 32 vCPUs (Intel Xeon)."]}